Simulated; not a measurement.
{"formula": "K2ZrGe2O7", "space_group": "C2/c", "property": "point defect", "of": {"defect": "Zr on K's site"}, "method": {"name": "r²SCAN supercell at one k-point, searched from several starting structures in PBEsol, corrected for its size, and set against HSE06's band edges", "program": "VASP 6.6.1, with our DFT code for the band edges and the permittivity, and pydefect 0.10.1 for the correction"}, "notes": ["Charges from +3 to −3 were calculated, in a supercell of 72 atoms whose images lie 9.7 Å apart. There, at one mean-value k-point, away from Γ, VASP relaxed 29 defect structures with PBEsol, and then, with r²SCAN, the best at each charge that the defect held. A relaxation stops, often at its first step in the second functional, once it is predicted to gain under 4 meV more in the first or 8 meV in the second, and that gain is counted. One that runs out of steps may have up to 50 meV left. The size correction (after Kumagai and Oba) uses a static permittivity of 10.4 to 13.9 by axis.", "The remaining notes are on the crystal's structure and ground state.", "The gap in r²SCAN is typically 20 to 30% too narrow, by our tests."], "caution": "Some of these results are doubtful; see the notes after them.", "values": {"host_band_gap_eV": 5.94, "stable_charges": [3, 1, -3], "transition_levels": [{"charges": "+3/+1", "above_valence_band_eV": 2.71, "below_conduction_band_eV": 3.23}, {"charges": "+1/-3", "above_valence_band_eV": 4.55, "below_conduction_band_eV": 1.39}], "formation_energy_with_fermi_level_at_valence_band_top_eV": {"+3": -5.49, "+2": -1.93, "+1": -0.07, "0": 4.97, "-1": 9.19, "-2": 13.81, "-3": 18.12}, "formation_energy_with_fermi_level_in_mid_gap_eV": 2.9, "growth_for_these_energies": {"favours_the_defect": "most", "chemical_potentials_from_elements_at_0_K_eV": {"Zr": -5.7, "K": -2.04}, "in_equilibrium_with": ["elemental Ge", "solid ZrO₂ from the Materials Project", "solid K₂Ge₄O₉"]}, "opposite_growth": {"chemical_potentials_from_elements_at_0_K_eV": {"Zr": -9.54, "K": -2.36}, "in_equilibrium_with": ["O₂ gas at 1000 K and 1 bar", "solid K₂Ge₄O₉", "solid K₂GeO₃ (structure by analogy)"], "adds_to_formation_energy_eV": 3.52}, "capture_of_a_carrier": {"charge_before": -3, "captures": "hole", "zero_phonon_line_eV": 4.31, "relaxation_energy_eV": 1.33, "mean_phonon_energy_meV": 39, "huang_rhys_factor": 34.0, "classical_barrier_to_nonradiative_capture_eV": 1.67, "emission_peak_if_radiative_eV": 2.98, "emission_width_at_300_K_eV": 0.67}}, "structure": {"cell": {"a": 9.992, "b": 5.56, "c": 12.964, "beta": 105.21}, "sites": [["K", "8f", 0.1502, 0.2088, 0.6795], ["Zr", "4c", 0.25, 0.25, 0], ["Ge", "8f", 0.0363, 0.2811, 0.3781], ["O", "4e", 0, 0.1391, 0.25], ["O", "8f", 0.1221, 0.4488, 0.8716], ["O", "8f", 0.1268, 0.3404, 0.1022], ["O", "8f", 0.1319, 0.0599, 0.4587]], "relaxed_in": "r²SCAN", "starting_structure": "a measured one from the Crystallography Open Database"}, "ground_state": {"method": "r²SCAN", "program": "our DFT code", "energy_above_hull_meV_per_atom": 0, "magnetic_order": "none"}, "notes_on_the_results": {"notes": ["Aligned by the mean electrostatic potential, HSE06's valence-band top lies 0.79 eV below r²SCAN's, and its conduction-band bottom 0.32 eV above r²SCAN's, whose gap is 4.83 eV with the supercell's settings. Unless it is said below, a deep level stays put while those edges move, so its depth changes by that edge's shift.", "The level (+3/+1) takes more than one electron at once (negative U), and there the charge +2 lies 0.85 eV higher. The level (+1/−3) takes more than one electron at once (negative U), and there the charge 0 lies 0.50 eV higher, −1 lies 0.17 eV higher and −2 lies 0.24 eV higher.", "At a charge of +3, it has 7 O at 2.07 to 3.24 Å and 1 Ge at 2.92 Å, where K had 9 O at 2.69 to 3.28 Å and 1 Ge at 3.27 Å (of which 3 O are now 3.40 to 4.44 Å away), and lies 1.2 Å off the site. At a charge of +1, it has 6 O at 1.79 to 3.27 Å and 1 Ge at 3.04 Å, where K had 9 O at 2.69 to 3.28 Å and 1 Ge at 3.27 Å (of which 3 O are now 3.59 to 4.58 Å away), and lies 1.1 Å off the site, and one O atom has moved 2.0 Å towards the defect's site. At a charge of −3, it has 6 O at 1.93 to 2.40 Å and 1 Ge at 3.26 Å, where K had 9 O at 2.69 to 3.28 Å and 1 Ge at 3.27 Å (of which 3 O are now 3.86 to 4.35 Å away), and lies 0.8 Å off the site, and one O atom has moved 1.8 Å towards the defect's site.", "At a charge of −1 it or the atoms near it can rearrange, but the best such structure that was found misses being stable by 0.17 eV where it comes nearest: it has 6 O at 1.96 to 2.88 Å and 1 Ge at 3.02 Å, where K had 9 O at 2.69 to 3.28 Å and 1 Ge at 3.27 Å (of which 3 O are now 3.69 to 4.22 Å away), and lies 1.0 Å off the site, and 3 O atoms have moved 1.1 to 1.4 Å off their sites.", "At a charge of −3 the defect can capture a hole from the valence-band top, which frees 4.31 eV. The atoms then move, by 4.7 amu^½ Å in mass-weighted distance, and give 1.33 eV to phonons, so the emission peaks at 2.98 eV. Of that relaxation, 0.37 eV is the correction for the cell's size, mostly for the ions' polarisation beyond it. The motion and its forces are only those within the cell. By the forces that set off that motion, the phonons' mean energy is 39 meV, and so the Huang–Rhys factor is 34. That makes the band 0.54 eV wide at half its height in the cold, and 0.67 eV at 300 K. The two states' parabolas cross 1.7 eV up, which is the classical barrier to capture without light. Any error in HSE06's gap passes into these energies. This capture is at the level (−2/−3), 4.31 eV above the valence-band top and 1.63 eV below the conduction-band bottom. That isn't among the levels above, since the state at a charge of −2 misses being stable by 0.24 eV where it comes nearest. In that state, with one unpaired electron and 85% of the atoms' spin on one Ge and three O, it has 6 O at 1.92 to 2.36 Å and 1 Ge at 3.15 Å, where K had 9 O at 2.69 to 3.28 Å and 1 Ge at 3.27 Å (of which 3 O are now 3.74 to 4.31 Å away), and lies 0.7 Å off the site, and one O atom has moved 1.9 Å towards the defect's site. Stiff modes rule the phonons' mean energy, so the Huang–Rhys factor is a lower bound. This isn't the light of a transition within Zr's own d or f shells, which wasn't calculated. The hole is taken from its band's edge, though by this method it first traps itself in this crystal, by 1.11 eV, which would lower the zero-phonon line by as much. In our tests in GaN, this method's emission peaks were 0.15 to 0.9 eV too low.", "At a charge of −1 and −3 at least one starting structure didn't settle, or rearranged the whole cell, and is left out. Where Zr has a partly filled d or f shell, its levels are less sure, since r²SCAN misplaces such a shell.", "O₂ is taken as no richer than at 1000 K and 1 bar, and all else is at 0 K. With the Fermi level less than 1.83 eV above the valence-band top its energy is below zero, so it would form until it had pushed the Fermi level back.", "The size correction reaches 2.0 eV, so the energy at a charge of +3 is less sure. Each charge's spin was chosen at a k-point that splits degenerate levels, and in PBEsol unless another came close there, so a higher one may be the true one. Only the nearest neighbours are listed, so longer bonds may be left out. HSE06 often makes so wide a gap too narrow, by a few tenths of an eV or, in the widest, by over 2 eV, so levels may lie further from one edge or both than is given, and one just inside the true gap may be missed. The edges' error also passes into the formation energies of charged states, and of those with a shallow or localised carrier."], "on_the_method": {"known_error": "This sort of defect wasn't checked systematically, but donors' levels deeper than 0.1 eV were 0.4 eV from measured ones on average, and anion vacancies' 0.6 eV; formation energies were 0.5 eV off for Schottky and Frenkel pairs, nearly all in halides, and a like calculation of neutral oxygen vacancies was 0.8 eV off."}}, "run_times": {"this_property": ["Our DFT code, r²SCAN single point (24 atoms, 32 k-points): 12 s on 4 vCPUs (AMD EPYC).", "Our DFT code, HSE06 single point with band energies (24 atoms, 15 k-points, bands at 2 k-points): 73 s on 16 vCPUs (Intel Xeon).", "Our DFT code, r²SCAN single point with band energies (24 atoms, 54 k-points, bands at 4 k-points): 30 s on 4 vCPUs (Intel Xeon).", "Our DFT code, r²SCAN DFPT Γ-point phonons, permittivity and Born charges with their ground state (24 atoms, 32 k-points, further k-points of its own for the field's response): 41 s on 16 vCPUs (AMD EPYC).", "pydefect, finite-size charge corrections, 34 runs: 2 to 4 s each on 4 vCPUs, summing to 84 s.", "Its runs, timed or not, include those on the perfect crystal, and any on an element, but not those behind its hull of competing phases."]}}